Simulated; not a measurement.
{"formula": "HoMgSn", "space_group": "I4/mmm", "property": "Mössbauer parameters", "of": {"nucleus": "119Sn"}, "method": {"name": "r²SCAN", "program": "our DFT code", "known_error": "In our tests its isomer shifts missed 27 measured ones by 0.12 mm/s on average, and its splittings were typically a quarter off, and too large for tin(II)."}, "notes": ["The parameters are for atoms at rest. Velocities are for the γ ray of 23.87 keV. The splitting has the sign of eQVzz, for the excited level's tabulated quadrupole moment Q of −132 mb (Stone, IAEA, INDC(NDS)-0833, 2021).", "The isomer shift is against CaSnO₃ or SnO₂, from the density at the nucleus by a straight line that is fitted to the measured shifts of 27 sites. How well it ranks similar crystals hasn't been tested. Any hyperfine field from the 4f moments of Ho is left out.", "Spin–orbit coupling is left out, which can move the gradients at and beside Sn. In our tests it moved some heavy elements' by next to nothing, and Bi's in Bi₂Se₃ by over half.", "The remaining notes are on the crystal's structure and ground state.", "Ho is calculated as trivalent, with its 4f electrons held in the core, so their moment and levels are left out. Its PAW file is pslibrary's, regenerated with an added f projector that was set by agreement with VASP.", "The ground state's values with spin–orbit coupling are our DFT code's without it, plus the changes that VASP finds in r²SCAN, since our DFT code can't add it with our PAW files that hold 4f electrons in the core."], "caution": "The crystal's structure or ground state is in some doubt; see the notes after the results.", "values": {"sites": {"Sn": {"isomer_shift_mm_per_s": 1.82, "quadrupole_splitting_mm_per_s": -0.54, "Vzz_1e21_V_per_m2": 6.53, "asymmetry": 0, "Vzz_axis": "along c (towards a neighbouring Ho)"}}}, "structure": {"cell": {"a": 4.368, "c": 15.801}, "sites": [["Ho", "4e", 0, 0, 0.1664], ["Mg", "4c", 0, 0.5, 0], ["Sn", "4e", 0, 0, 0.3633]], "relaxed_in": "r²SCAN", "starting_structure": "a calculated one from the Materials Project"}, "ground_state": {"method": "r²SCAN", "program": "our DFT code", "energy_above_hull_meV_per_atom": 0, "magnetic_order_without_4f_moments": "none"}, "notes_on_the_results": {"notes": ["By Löwdin's projections, Sn's valence shell holds 1.46 s and 3.64 p electrons, of which the p orbital along the axis of Vzz holds 1.22 electrons, and the two across it 1.21 each on average. These counts move charge from anions to cations, so they compare only between sites with like neighbours, and to about 0.03 electron. In our tests an imbalance of under 0.2 electron followed the gradient poorly. In a few test crystals an s electron was worth about +3.6 mm/s of shift, and a p electron −0.4.", "The remaining notes are on the crystal's structure and ground state.", "Learned potentials relaxed some other structures of this formula and put them higher, and DFT didn't calculate them, so one may still be lower."]}, "run_times": {"this_property": ["Our DFT code, r²SCAN single point with electric field gradients (6 atoms, 2,700 k-points): 6 s on 16 vCPUs (AMD EPYC).", "Our DFT code, r²SCAN single point with electric field gradients (6 atoms, 1,600 k-points): 18 s on 4 vCPUs (AMD EPYC).", "Our DFT code, r²SCAN single point (6 atoms, 576 k-points): 14 s on 4 vCPUs (AMD EPYC).", "Together these used 3.7 vCPU-minutes."]}}